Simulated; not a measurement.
{"formula": "Y7Au2Se2", "space_group": "Imm2", "property": "Mössbauer parameters", "of": {"nucleus": "197Au"}, "method": {"name": "r²SCAN", "program": "dft", "known_error": "Those of linear gold(I) were 11 to 38% too small, and those of square-planar gold(III) up to 1.9 mm/s off, most of all where the measured one is near zero. These runs use the DFT code's usual PAW data, as the ground state did."}, "notes": ["The hyperfine field rests on the calculated magnetic order, leaves out its orbital and dipolar parts, which can be as large, and isn't given as a value. It has hardly been tested at this nucleus, and may be several times off.", "Spin–orbit coupling is left out, which can move the gradients at and beside Au. In our tests it moved some heavy elements' by next to nothing, and Bi's in Bi₂Se₃ by over half.", "The gradients are those of the magnetic state, whose order, uneven filling of the orbitals or slight distortion can give a site a gradient or an asymmetry that the structure's symmetry forbids.", "The line was fitted to shifts from −1.47 to +2.45 mm/s, so one outside that range may be further off."], "caution": "The crystal's structure or ground state is in some doubt; see the notes after the results.", "values": {"sites": {"Au": {"isomer_shift_mm_per_s": null, "quadrupole_splitting_mm_per_s": 2.08, "Vzz_1e21_V_per_m2": 18.3, "asymmetry": 0.67, "Vzz_axis": "along a", "contact_hyperfine_field_T": null}}}, "structure": {"cell": {"a": 3.969, "b": 15.224, "c": 9.593}, "sites": [["Y", "2a", 0, 0, 0], ["Y", "4d", 0, 0.1172, 0.4054], ["Y", "4d", 0, 0.3165, 0.6122], ["Y", "4d", 0, 0.367, 0.2481], ["Au", "4d", 0, 0.2393, 0.9092], ["Se", "2a", 0, 0, 0.6563], ["Se", "2b", 0, 0.5, 0.7522]], "relaxed_in": "r²SCAN", "starting_structure": "a calculated one, made by putting other elements into a structure from the Materials Project or the Crystallography Open Database and relaxing it with the learned potential PET-OMat"}, "ground_state": {"method": "r²SCAN", "program": "dft", "energy_above_hull_meV_per_atom": 37, "magnetic_order": "ferromagnetic", "kind_of_order_is_decided_in_this_method": false}, "notes_on_the_results": {"notes": ["The parameters are for atoms at rest. Velocities are for the γ ray of 77.3 keV. The splitting has the sign of eQVzz, for the ground level's tabulated quadrupole moment Q of +547 mb (Stone, IAEA, INDC(NDS)-0833, 2021).", "At Au the isomer shift comes out as +6.99 mm/s.", "At Au the calculation gives a contact hyperfine field of +4.7 T, counted as positive along the crystal's net spin moment.", "By Löwdin's projections in the DFT code, Au's d orbitals hold 9.49 electrons, and dxy + dx²−y² − (dxz + dyz)/2 − dz² is +0.01, with z along the axis of Vzz. These counts move charge from anions to cations, so they compare only between sites with like neighbours, and to about 0.03 electron. A positive imbalance makes Vzz more positive, but uneven p orbitals, which aren't counted, often outweigh it.", "The isomer shift is against a source in Pt, from the density at the nucleus by a straight line that is fitted to the measured shifts of 12 sites. It misses those by nearly a fifth of their range, so the shift isn't given as a value.", "The remaining notes are on the crystal's structure and ground state.", "The magnetic order is undecided, since the lowest states are too close to rank with confidence. DFT often gives a metal weak moments that the real one lacks, so this one's may not be real."]}, "run_times": {"this_property": ["r²SCAN single point with electric field gradients (11 atoms, 864 k-points, spin-polarised): 5.9 min on 16 vCPUs (Intel Xeon).", "r²SCAN single point with electric field gradients on a coarser k-mesh as a check (11 atoms, 320 k-points, spin-polarised): 4.8 min on 4 vCPUs (Intel Xeon).", "r²SCAN single point (11 atoms, 320 k-points, spin-polarised): 88 s on 16 vCPUs (AMD EPYC).", "Together these used 2.3 vCPU-hours."]}}